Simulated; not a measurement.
{"formula": "CaYAgSe3", "space_group": "P2_1/m", "property": "lattice thermal conductivity", "of": {"temperature_K": 600}, "method": {"name": "the phonons' Boltzmann equation with three-phonon, four-phonon and isotope scattering, and wave-like tunnelling between branches, on forces from r²SCAN+rVV10", "program": "The DFT code, phono3py 4.13 and FourPhonon 1.3, with our own scripts for the force constants", "known_error": "In our tests near 300 K, some in PBEsol, crystals that were too anharmonic for this method or had imaginary modes came out at 0.3 to 4 times the measured value."}, "notes": ["The crystal is taken as perfectly ordered, and any mixing of its elements on one kind of site, as in a solid solution, would usually lower the conductivity, and greatly if their masses differ widely.", "An element's sites are numbered in the order in which the structure lists them.", "Wavevectors q are in the reciprocal axes of the conventional cell.", "The remaining notes are on the crystal's structure and ground state.", "r²SCAN+rVV10 puts Cu's and Ag's filled d levels too high, so such a compound's gap is typically 0.6 to 1.1 eV too narrow, and can close."], "caution": "Some of these results are doubtful; see the notes after them.", "structure": {"cell": {"a": 8.115, "b": 4.059, "c": 9.175, "beta": 103.33}, "sites": [["Ag", "2e", 0.0929, 0.25, 0.0829], ["Ca", "2e", 0.1997, 0.25, 0.7479], ["Y", "2e", 0.6772, 0.25, 0.6696], ["Se", "2e", 0.0844, 0.25, 0.3666], ["Se", "2e", 0.5744, 0.25, 0.3464], ["Se", "2e", 0.7276, 0.25, 0.9904]], "relaxed_in": "r²SCAN+rVV10", "starting_structure": "a calculated one from the Alexandria database"}, "values": {"conductivity_W_per_m_K": null}, "ground_state": {"method": "r²SCAN+rVV10", "program": "dft", "energy_above_hull_meV_per_atom": 36, "magnetic_order": "none"}, "notes_on_the_results": {"notes": ["The conductivity isn't settled, since at 600 K the calculated widths of its phonons are on average 9.2% of their frequencies, and we trust this perturbation theory only up to 8%. The fitted force constants give no imaginary phonon.", "The solution itself came to 0.79 W/(m K), as a mean over directions. That and the figures below may be far off, and count as no values. In our tests, crystals that were too anharmonic mostly came out at 0.4 to 0.9 times their measured conductivities, but CuI at 4 times. The force constants were fitted to the forces in 118 randomly displaced supercells, with Born charges found by perturbation theory with r²SCAN.", "By direction, the solution came to 0.75 W/(m K) along a, 0.98 along b and 0.62 along c, and its principal values are 0.62, 0.78 and 0.98. The lowest lies 10° from c.", "The heat capacity is 1.67 MJ/(m³ K). In displacements as large as classical thermal motion's, the cubic forces are 29% of the harmonic ones. The strongest bonds set that figure, which says little of a loosely held atom. Over all the modes, most of which carry little heat, the phonons' widths are on average 9.2% of their frequencies. Four-phonon collisions make 21% of the scattering of those that carry the heat.", "Half of the heat is carried by phonons below 31 cm⁻¹, and nine tenths below 152, in a spectrum that reaches 239. Half is carried by free paths of over 9.4 nm, in modes that hold 0.63% of the heat capacity. Half is carried by phonons that are faster than 2.0 km/s, and half by those that live longer than 4.6 ps. These medians follow whichever modes still carry the heat, so more scattering can raise them.", "By frequency, in steps of 20 cm⁻¹ from zero, the shares of the heat are 26, 36, 6, 7, 5, 3, 5, 4, 2 and 2%, with 4% above 200. By branch, counted from the lowest at each wavevector, the first 6 carry 25, 22, 18, 1, 3 and 3%, and the other 30 together 28%.", "These are the 8 modes with the largest shares of the heat on this mesh of 735 wavevectors, each with its number of equivalent wavevectors, its frequency, speed and lifetime, and their joint share: branch 2 at q = (0, 0, 1/7), ×2, 11 cm⁻¹, 2.2 km/s, 66 ps, 3.9%; branch 1 at q = (1/7, 0, 0), ×2, 14 cm⁻¹, 2.3 km/s, 47 ps, 3.6%; branch 3 at q = (0, 1/15, 0), ×2, 25 cm⁻¹, 4.2 km/s, 14 ps, 3.3%; branch 3 at q = (1/7, 0, 0), ×2, 20 cm⁻¹, 3.1 km/s, 19 ps, 2.5%; branch 1 at q = (1/7, 1/15, 0), ×4, 17 cm⁻¹, 2.0 km/s, 22 ps, 2.1%; branch 3 at q = (1/7, 0, −1/7), ×2, 28 cm⁻¹, 3.5 km/s, 13 ps, 2.1%; branch 2 at q = (1/7, 1/15, −1/7), ×4, 22 cm⁻¹, 2.3 km/s, 18 ps, 2.1%; branch 3 at q = (0, 1/15, 1/7), ×4, 31 cm⁻¹, 3.9 km/s, 5.8 ps, 1.9%. The modes nearest Γ also stand for the longer waves that the mesh misses, so their shares, and those of the lowest frequencies, depend on the mesh. The four-phonon rates are sampled at random, so the lifetime and share of a mode that is scattered mostly that way can be far off.", "It would be 20% higher without four-phonon scattering, the same with one isotope of each element, and the same by relaxation times. Tunnelling between modes gives 34% of it, or 0.27 W/(m K), which is left out of the shares of the heat above. Our own correction for the longest sound waves, which phono3py's mesh samples poorly, gives 10% of the conductivity. In grains of 100 nm, whose walls scatter every phonon, it is 0.70 W/(m K), or 89% as much. That includes 0.27 W/(m K) of tunnelling, which was calculated again with the walls' scattering added to the modes' widths. Of the heat in those grains, tunnelling aside, half is carried below 36 cm⁻¹ and nine tenths below 165, and the lowest three branches carry 58%. With tunnelling, the conductivity within such a grain is 0.65 W/(m K) along a, 0.90 along b and 0.52 along c. Tunnelling isn't calculated again for the mean values without four-phonon scattering and with one isotope of each element, but is held at 0.27 W/(m K).", "By the fitted force constants, the lowest optical mode at Γ is 51 cm⁻¹, moving the atoms mostly along a, with 46% of its kinetic energy on Ag and 36% on Se (13% on Se1 and 13% on Se3); and the lowest mode of the waves that double the cell, at q = (1/2, 0, 1/2), is 19 cm⁻¹, with 47% of its kinetic energy on Se (25% on Se3 and 12% on Se2), 30% on Ag and 17% on Y. Under 40 cm⁻¹ the fit can be off by tens of cm⁻¹, and can hide a weak instability. A mode can be low because its atoms are heavy, so these shares needn't show which atom is held most loosely.", "At 600 K its phonons are strongly damped. Heat then also shifts their frequencies, which is left out, and can change the value by a third or more.", "A separate calculation of its harmonic spectrum, by frozen waves, found no imaginary mode at its own wavevectors."]}, "run_times": {"this_property": ["Drawing of randomly displaced supercells: 2 s on 4 vCPUs (AMD EPYC).", "r²SCAN+rVV10 single point, 122 runs: from 9 s (48 atoms, 4 k-points) to 48 s (60 atoms, 18 k-points) on 16 vCPUs, summing to 35 min.", "r²SCAN DFPT permittivity and Born charges with their ground state (12 atoms, 80 k-points, further k-points of its own for the field's response): 1.7 min on 16 vCPUs (AMD EPYC).", "phono3py and FourPhonon, phonon Boltzmann transport with three-phonon scattering and randomly sampled four-phonon processes, after a fit of force constants to given forces (12 atoms, 735 three-phonon q-points): 5.0 min on 16 vCPUs (AMD EPYC).", "Together these used 11 vCPU-hours."]}}